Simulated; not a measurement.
{"formula": "Y2Ru2Sn", "space_group": "Immm", "property": "plasma frequency and Fermi velocity", "method": {"name": "r²SCAN", "program": "The DFT code and BoltzTraP2 26.3.1", "known_error": "In our tests on 28 metals, its plasma frequencies missed the measured ones by 13% in the median and were mostly too high, most of all in the magnets Fe and FeSn, at 1.7 and 2.6 times the measured."}, "notes": ["BoltzTraP2 interpolated the bands from 2158 irreducible k-points. The sums over the Fermi surface are at 300 K, without spin–orbit coupling. The plasma frequency is Drude's, unscreened. All electrons are taken to have one mean free path λ, which isn't calculated. Correlations that make electrons heavier are left out."], "structure": {"cell": {"a": 4.367, "b": 5.761, "c": 8.534}, "sites": [["Y", "4i", 0, 0, 0.2913], ["Ru", "4g", 0, 0.2925, 0], ["Sn", "2b", 0, 0.5, 0.5]], "relaxed_in": "r²SCAN", "starting_structure": "a calculated one from the Alexandria database"}, "values": {"plasma_frequency_eV": 3.35, "rms_fermi_velocity_1e5_m_per_s": 3.72, "resistivity_times_mean_free_path_1e-16_ohm_m2": 17.7, "lowest_plasma_frequency_eV": 3.28, "highest_plasma_frequency_eV": 3.46, "resistivity_times_mean_free_path_along_best_axis_1e-16_ohm_m2": 16.5, "resistivity_times_mean_free_path_along_worst_axis_1e-16_ohm_m2": 18.7}, "ground_state": {"method": "r²SCAN", "program": "dft", "energy_above_hull_meV_per_atom": 46, "magnetic_order": "none"}, "notes_on_the_results": {"notes": ["The plasma frequency is 3.46 eV along b, 3.32 along a and 3.28 along c, with a root mean square of 3.35. On their own k-mesh, these sums have 0.67 states per eV and atom at the Fermi level.", "The resistivity times λ is 16.5 × 10⁻¹⁶ Ω m² along b, 18.0 along c and 18.7 along a, with a harmonic mean of 17.7."]}, "run_times": {"this_property": ["r²SCAN single point with band energies, 5 runs (5 atoms, 576 k-points): from 8 s (bands at 136 k-points) to 19 s (bands at 320 k-points) on 4 vCPUs (AMD EPYC), summing to 80 s.", "r²SCAN single point with band energies, 2 runs (5 atoms, 576 k-points): 7 s (bands at 911 k-points) and 15 s (bands at 2,158 k-points) on 16 vCPUs (AMD EPYC).", "BoltzTraP2, band interpolation and Boltzmann transport, 4 runs (5 atoms): from 5 s (4 bands, 136 irreducible k-points) to 29 s (5 bands, 2,158 irreducible k-points) on 4 vCPUs (AMD EPYC), summing to 48 s.", "Together these used 14 vCPU-minutes."]}}